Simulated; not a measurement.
{"material": "A free film of β (C2/m) Ga2O3 with (001) faces, 3 layers of cations thick, at its crystal's own lattice, bare", "series": ["A free film of β (C2/m) Ga2O3 with (001) faces, at its crystal's own lattice, bare. What changes is the thickness."], "method": "Plane-wave PAW DFT in VASP 6.6.1, with static nuclei and a 600 eV cutoff, on a neutral periodic film of Ga6O9 with 14 Å of vacuum and a dipole correction. It was cut from the crystal's r²SCAN+rVV10 structure (indexed on a cell of 12.246, 3.042 and 5.813 Å at 90.0°, 103.8° and 90.0°), with a face of 3.042 × 6.309 Å at 76.0°. Energies are on a 3×3 k-mesh that is shifted off Γ. Levels are on a 6×4 one with Γ, which can miss a band's edge, and so are HSE06's energies, as differences from r²SCAN+rVV10's. One-shot HSE06 is HSE06's energy and levels on r²SCAN+rVV10's orbitals, without self-consistency. There is no vibrational energy, substrate or electrode. The learned potential PET-MAD, with an electrostatic term of ours, relaxed 411 arrangements of a face on 1 cut between the layers of cations, with the inside held, and then 24 whole films. It also relaxed 6 starts made from the forms that like films take at another thickness or strain, in a smaller cell or in a like compound. This film comes from such a start. With steps from PET-MAD, r²SCAN+rVV10 relaxed 5 structures, and this is the lowest that keeps the phase. The others ended +0.06, +0.06, +0.13 and -0.46 eV from it. No larger cell was searched, and no other phase unless this film or a like one fell into it. Every atom was free, with no symmetry. The other functionals' values are single points on that structure and on its crystal's. By our own marks, a film keeps its phase if at most a twentieth of its middle layers' bonds break, as few are new, and as vectors they lie within 0.35 Å of the crystal's on average. A bond that moves by over 1.2 Å counts as broken.", "known_errors": ["r²SCAN+rVV10's bare surface energies, as means over Wulff shapes, against 17 measured on oxides, nearly all by calorimetry on powders: 28% off on average (our mark is 25%), and 7 are too large in size; the changes between them are 79% off (mark 50%), and 37 of 49 go the right way. This missed our marks. The measurements disagree too: monoclinic ZrO2 has 3.45 J/m² by its heat of solution (Radha et al., 2009), and 1.93 by that of adsorbing water (Drazin and Castro, 2015).", "r²SCAN+rVV10's shifts of the outer atoms, against 18 from diffraction on TiO2, Al2O3, MgO and ZnO: 64% off on average (our mark is 40%), and 12 are too large in size; 16 of 18 have the right sign. This missed our marks.", "The crystals' ionisation energies in HSE06, one-shot or self-consistent, against 9 from photoemission on oxides and GaN: 7% off on average (our mark is 10%), and 3 are too large in size; the changes between them are 71% off (mark 50%), and 24 of 27 go the right way. This missed our marks.", "A search with twice the effort, from another seed, found a lower form, by over 0.02 J/m², in 0 of 40 bare films that keep their phase. The largest gain was 0.00 J/m², or 0% of their mean surface energy.", "The records give the forms so found, but a film with no such start may have missed as much.", "In PBEsol, Quantum ESPRESSO's energies for each area differ from VASP's by 1.1% on average, in 82 of our bare films.", "On average over the 11 of our bare Ga2O3 films that had both, one-shot HSE06 differs from self-consistent HSE06 by 0.3% in the energy for each area, +0.09 eV (+1.2%) in the ionisation energy and +0.02 eV (+0.5%) in the gap."], "doubts": ["Some of these results are doubtful; see the notes after them."], "thickness_at_the_crystal's_density_nm": 0.85, "r²SCAN+rVV10_phase": "Of the 17 bonds that its middle has as cut, it has broken 0, and it has made 0 new. As vectors they lie 0.27 Å from the crystal's. The coordination there is 4.9. So it keeps its phase. It is only metastable, as another film that was found lies 0.46 eV a cell (76 meV per cation) lower in r²SCAN+rVV10, at the same lattice. Of the 17 bonds that that one's middle has as cut, it has broken 0, and it has made 0 new. As vectors they lie 0.49 Å from the crystal's. The coordination there is 5.0. So it has left its phase, as it was cut. Of the compound's crystals that we calculated, each turned and strained to fit, the nearest to its middle is β (C2/m), with the atoms a root-mean-square 0.41 Å off. That is no close fit.", "energies": {"about": "The film's energy over that of its crystal, for the area of its two faces, so it's their mean.", "surface_energy_J_per_m2": {"r²SCAN+rVV10": 1.852, "r²SCAN": 1.626, "PBEsol": 1.47, "LDA": 1.715, "one-shot HSE06": 1.465, "HSE06": 1.46, "spread_as_percent_of_the_main_value": 21}, "the_compound's_usual_phase": "β (C2/m)", "the_film's_energy_over_that_phase's_crystal_meV_per_cation": {"r²SCAN+rVV10": 717.9, "r²SCAN": 630.3, "PBEsol": 569.8, "LDA": 664.5, "one-shot HSE06": 567.7, "HSE06": 565.9}}, "r²SCAN+rVV10_stress": {"about": "The film's stress beyond its crystal's, as the mean of its two faces. It's positive where a face would shrink, and x is along the cell's first axis.", "surface_stress_N_per_m": {"xx": 0.02, "yy": 1.85, "xy": 0.58}}, "levels_eV": {"the_top's_vacuum_over_the_bottom's": {"r²SCAN+rVV10": 0.39, "r²SCAN": 0.39, "PBEsol": 0.35, "LDA": 0.34, "HSE06": 0.43}, "about_the_edges": "Against the vacuum beside each face. The film's own edges are its last filled and first empty levels, wherever in the film they lie. The crystal's edges are those of the bulk, placed by the mean potential at the middle layers' cations, so they leave out surface states and confinement.", "the_film's_own_edges": {"r²SCAN+rVV10": {"top": {"ionisation_energy": 7.14, "electron_affinity": 5.74}, "bottom": {"ionisation_energy": 6.75, "electron_affinity": 5.35}, "gap": 1.4}, "one-shot HSE06": {"top": {"ionisation_energy": 8.01, "electron_affinity": 5.44}, "bottom": {"ionisation_energy": 7.62, "electron_affinity": 5.05}, "gap": 2.56}, "HSE06": {"top": {"ionisation_energy": 7.93, "electron_affinity": 5.41}, "bottom": {"ionisation_energy": 7.5, "electron_affinity": 4.98}, "gap": 2.53}}, "the_crystal's_edges": {"r²SCAN+rVV10": {"top": {"ionisation_energy": 8.43, "electron_affinity": 5.49}, "bottom": {"ionisation_energy": 8.04, "electron_affinity": 5.1}, "gap": 2.94}, "one-shot HSE06": {"top": {"ionisation_energy": 9.28, "electron_affinity": 5.16}, "bottom": {"ionisation_energy": 8.89, "electron_affinity": 4.77}, "gap": 4.12}, "HSE06": {"top": {"ionisation_energy": 9.27, "electron_affinity": 5.11}, "bottom": {"ionisation_energy": 8.84, "electron_affinity": 4.68}, "gap": 4.16}}}, "r²SCAN+rVV10_structure": {"about": "Coordinations are Hoppe's effective ones, with their weighted bond lengths. An anion's charge is Bader's, with its hydrogens'. A face's anions are those down to 1.2 Å under its outer layer of cations.", "space_group_within_0.05_A": "P1", "its_cut_leaves_two_like_faces": false, "the_crystal": {"coordination": 4.9, "bond_A": 1.931, "bader_charge_e": 1.95, "anions": ["4 O on 3 cations at 1.89 Å, -1.30 e", "2 O on 4 cations at 2.01 Å, -1.31 e"]}, "layers_of_cations_from_the_top": {"coordination": [3.9, 4.9, 4.0], "bond_A": [1.867, 1.916, 1.914], "bader_charge_e": [1.9, 1.96, 1.89]}, "spacings_between_them_A": [2.953, 2.741], "their_changes_from_the_crystal's_percent": [0.8, 1.0], "each_face's_anions_and_any_foreign_ones_inside": {"top": ["1 O on 2 cations at 1.80 Å, -1.21 e", "2 O on 3 cations at 1.89 Å, -1.30 e"], "bottom": ["1 O on 2 cations at 1.83 Å, -1.24 e", "1 O on 3 cations at 1.96 Å, -1.23 e"]}, "cell_A": [[3.042, 0.0, 0.0], [1.521, 6.123, 0.0], [0.0, 0.0, 21.4]], "fractional_positions": {"O": "0.1676 0.6049 0.6719; 0.8867 0.1657 0.6437; 0.5487 0.8415 0.5777; 0.2631 0.4146 0.5423; 0.9392 0.0674 0.4849; 0.6435 0.6852 0.4401; 0.3160 0.3399 0.4235; 0.1927 0.0311 0.3376; 0.6291 0.5019 0.3281", "Ga": "0.2949 0.3492 0.6297; 0.0427 0.8535 0.6277; 0.5152 0.9155 0.4948; 0.7806 0.3818 0.4867; 0.0939 0.6026 0.3751; 0.6211 0.1907 0.3502"}}, "notes_on_the_results": {"doubts": ["Any faces with which it leaves its phase are passed over, so its faces needn't be those that it has at other thicknesses.", "No barrier towards the lower film was calculated, so this one may only rest on a shoulder on the way there."]}, "run_times": ["a crystal's r²SCAN+rVV10 relaxation in VASP, with steps from PET-MAD, 2 runs (10 atoms): 616 to 629 s each on 16 vCPUs (AMD EPYC).", "a search of the faces with the learned potential PET-MAD, 2 runs (15 atoms): 107 to 200 s each on 16 vCPUs (AMD EPYC).", "a film's r²SCAN+rVV10 relaxation in VASP, with steps from PET-MAD, 6 runs (15 atoms): 357 to 1,869 s each on 16 vCPUs (AMD EPYC, Intel Xeon).", "relaxations with the learned potential PET-MAD (15 atoms): 25 s on 8 vCPUs (AMD EPYC).", "a film's single points in VASP, in r²SCAN+rVV10, r²SCAN, PBEsol and the LDA, with Bader's charges by critic2 (15 atoms): 429 s on 16 vCPUs (Intel Xeon).", "a film's one-shot HSE06 single point in VASP, after one in r²SCAN+rVV10 (15 atoms): 293 s on 16 vCPUs (Intel Xeon).", "a film's HSE06 single point in VASP, after one in r²SCAN+rVV10 (15 atoms): 1,571 s on 32 vCPUs (AMD EPYC).", "a crystal's single points in VASP, in r²SCAN+rVV10, r²SCAN, PBEsol and the LDA, with Bader's charges by critic2 (10 atoms): 252 s on 8 vCPUs (AMD EPYC).", "a crystal's one-shot HSE06 single point in VASP, after one in r²SCAN+rVV10, 2 runs (10 atoms): 401 to 464 s each on 16 vCPUs (AMD EPYC).", "a crystal's HSE06 single point in VASP, after one in r²SCAN+rVV10, 2 runs (10 atoms): 2,949 to 6,124 s each on 32 vCPUs (AMD EPYC, Intel Xeon).", "a crystal's single points in VASP, in r²SCAN+rVV10, r²SCAN, PBEsol and the LDA, with Bader's charges by critic2 (10 atoms): 281 s on 16 vCPUs (Intel Xeon)."]}